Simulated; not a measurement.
{"formula": "MgZnTe2", "space_group": "P-4m2", "property": "point defect", "of": {"defect": "Al on Mg's site"}, "method": {"name": "DD-RSH-CAM supercell at one k-point, with the atoms held where r²SCAN+rVV10 left them after a search in PBEsol, and corrected for its size", "program": "VASP 6.6.1, with our DFT code for the band gap and the permittivities, and pydefect 0.10.1 for the correction", "known_error": "Seventeen donors' levels were 0.19 eV from measured ones on average, but the six deeper than 0.1 eV were 0.4 off and the worst 1.7."}, "notes": ["Charges from +1 to −1 were calculated, in a supercell of 48 atoms whose images lie 11.7 Å apart. There, at one mean-value k-point, away from Γ, VASP relaxed twelve defect structures with PBEsol, and then, with r²SCAN+rVV10, the best at each charge that the defect held. A relaxation stops, often at its first step in the second functional, once it is predicted to gain under 4 meV more in the first or 8 meV in the second, and that gain is counted. One that runs out of steps may have up to 50 meV left. The size correction (after Kumagai and Oba) uses a static permittivity of 8.6 to 8.8 by axis.", "Only the nearest neighbours are listed, so longer bonds may be left out.", "The remaining notes are on the crystal's structure and ground state.", "The gap in r²SCAN+rVV10 is typically 20 to 30% too narrow, by our tests.", "With spin–orbit coupling a gap in r²SCAN+rVV10 is usually too narrow, so it needn't be nearer the real one than the gap without."], "caution": "The crystal's structure or ground state is in some doubt; see the notes after the results.", "values": {"host_band_gap_eV": 3.12, "stable_charges": [1, -1], "transition_levels": [{"charges": "+1/-1", "above_valence_band_eV": 2.76, "below_conduction_band_eV": 0.36}]}, "structure": {"cell": {"a": 4.409, "c": 6.319}, "sites": [["Mg", "1a", 0, 0, 0], ["Zn", "1c", 0.5, 0.5, 0.5], ["Te", "2g", 0, 0.5, 0.2651]], "relaxed_in": "r²SCAN+rVV10", "starting_structure": "a calculated one, made by putting other elements into a structure from the Materials Project or the Crystallography Open Database and relaxing it with the learned potential PET-OMat"}, "ground_state": {"method": "r²SCAN+rVV10", "program": "our DFT code", "energy_above_hull_meV_per_atom": 21, "magnetic_order": "none"}, "notes_on_the_results": {"notes": ["VASP then ran DD-RSH-CAM on three of the defect's structures and on the perfect cell, with the atoms held. Those are the states that were stable in r²SCAN or might become so, and the hybrid hasn't tested any other charge. The valence-band top is the perfect cell's highest level, moved by r²SCAN's step from its k-point to the true top, and the gap of 3.1 eV is DD-RSH-CAM's by our DFT code. These values leave out spin–orbit coupling, which narrows the ground state's gap by 0.26 eV. DD-RSH-CAM's share of exact exchange falls from 100% at short range to 16% at long range, which is the inverse of the crystal's electronic permittivity, and is half way between at 0.4 Å.", "As the Fermi level rises through the gap, the defect's charge goes from +1 to −1. (+1/−1) lies 2.76 eV above the valence-band top and 0.36 eV below the conduction-band bottom. It takes more than one electron at once (negative U), and there the charge 0 lies 0.33 eV higher by a hydrogen-like estimate.", "Counting from the valence-band top, the study from r²SCAN+rVV10's energies, in HSE06's gap of 2.5 eV, has (+1/−1) at 2.47 eV. That puts (+1/−1) 0.08 eV below HSE06's conduction-band bottom.", "At a charge of +1, it has 4 Te at 2.65 Å, where Mg had 4 Te at 2.77 Å. At a charge of −1, it has 3 Te at 2.76 to 2.90 Å, 1 Mg at 2.92 Å and 2 Zn at 3.14 Å, where Mg had 4 Te at 2.77 Å (of which 1 Te is now 4.37 Å away), and lies 1.9 Å off the site.", "The remaining notes are on the crystal's structure and ground state.", "Another structure of this formula, one from Alexandria in space group I-42d, lies 6 meV per atom below the crystal."]}, "run_times": {"this_property": ["Our DFT code, r²SCAN DFPT permittivity and Born charges with their ground state (4 atoms, 108 k-points, 500-point k-mesh for the density and further k-points of its own for the field's response): 49 s on 4 vCPUs (Intel Xeon 6975P-C).", "Our DFT code, RPA@r²SCAN dielectric matrix at one q-point with its ground state (4 atoms, 4 k-points, 1,103 empty bands, 150 eV screening cutoff): 10 s on 16 vCPUs (Intel Xeon).", "Our DFT code, DD-RSH-CAM single point (4 atoms, 72 k-points): 20 s on 16 vCPUs (Intel Xeon).", "Our DFT code, DD-RSH-CAM's screened stand-in single point with band energies (4 atoms, 72 k-points, bands at 2 k-points): 22 s on 16 vCPUs (AMD EPYC).", "Our DFT code, r²SCAN single point, 2 runs (4 atoms): 5 s (72 k-points) and 7 s (294 k-points) on 4 vCPUs (AMD EPYC).", "Our DFT code, r²SCAN single point with band energies, 2 runs (4 atoms, 72 k-points): 5 s (bands at 10 k-points) and 9 s (bands at 63 k-points) on 4 vCPUs (AMD EPYC).", "Our DFT code, HSE06 single point with band energies (4 atoms, 72 k-points, bands at 2 k-points): 29 s on 16 vCPUs (AMD EPYC).", "Our DFT code, r²SCAN single point with band energies (4 atoms, 245 k-points, bands at 4 k-points): 4 s on 4 vCPUs (Intel Xeon 6975P-C).", "Our DFT code, r²SCAN DFPT Γ-point phonons, permittivity and Born charges with their ground state (4 atoms, 108 k-points, 256-point k-mesh for the density and further k-points of its own for the field's response): 42 s on 4 vCPUs (Intel Xeon 6975P-C).", "pydefect, finite-size charge corrections, 16 runs: 2 to 4 s each on 4 vCPUs (AMD EPYC), summing to 44 s.", "Its runs, timed or not, include those on the perfect crystal, and the semilocal search for the defect's structures."]}}